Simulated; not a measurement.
{"formula": "Nd6CdSi2S14", "space_group": "P3", "property": "refractive index and optical absorption", "method": {"name": "r²SCAN by independent particles, moved to HSE06's gap, without excitons, local fields, phonons or spin–orbit coupling", "program": "our DFT code", "known_error": "We have no test with 4f electrons held in the core, and in our tests on 54 other crystals with direct gaps over 1.2 eV, it missed the refractive index measured below the gap by 3% on average."}, "notes": ["The 4f electrons of Nd are held in the core, so every transition from or to them is missing, and the real crystal can absorb light below these onsets.", "The onsets share the error of HSE06's gap. In our tests on six semiconductors with 4f electrons in the core, HSE06's gap was narrower than the measured one, mostly an edge of absorption, by 0.35 eV on average and by up to 0.6.", "The remaining notes are on the crystal's structure and ground state.", "Nd is calculated as trivalent, with its 4f electrons held in the core, so their moment and levels are left out. Its PAW file is pslibrary's, regenerated with an added f projector that was set by agreement with VASP.", "The gap in r²SCAN is usually too narrow, but the 4f levels that are left out, above all Pr's and Tb's, can really lie inside a wide gap, and make the real one narrower still."], "structure": {"cell": {"a": 10.256, "c": 5.722}, "sites": [["Nd", "3d", 0.1227, 0.358, 0], ["Nd", "3d", 0.3582, 0.2351, 0.494], ["Cd", "1a", 0, 0, 0.7555], ["Si", "1b", "1/3", "2/3", 0.4131], ["Si", "1c", "2/3", "1/3", 0.9053], ["S", "1b", "1/3", "2/3", 0.779], ["S", "1c", "2/3", "1/3", 0.272], ["S", "3d", 0.0877, 0.255, 0.5162], ["S", "3d", 0.1148, 0.5911, 0.2683], ["S", "3d", 0.2544, 0.1689, 0.0051], ["S", "3d", 0.5236, 0.1145, 0.7628]], "relaxed_in": "r²SCAN", "starting_structure": "a calculated one from the Alexandria database"}, "values": {"refractive_index_at_long_wavelengths": 2.52, "electronic_permittivity": 6.34, "refractive_index_at_589_nm": 2.66, "birefringence_at_long_wavelengths": 0.0, "birefringence_at_589_nm": 0.004, "abbe_number": 13, "onset_of_direct_absorption_at_1_per_μm_eV": 3.26, "onset_above_band_gap_eV": 0.56, "onset_of_direct_absorption_at_10_per_μm_eV": 3.61, "direct_absorption_at_589_nm_per_μm": 0, "efficiency_of_an_ideal_solar_cell_0.5_μm_thick_by_direct_absorption_percent": 4.2}, "ground_state": {"method": "r²SCAN", "program": "our DFT code", "energy_above_hull_meV_per_atom": 0, "magnetic_order_without_4f_moments": "none"}, "notes_on_the_results": {"notes": ["Every transition is moved up by 0.55 eV, which makes the least direct gap 2.76 eV, as in HSE06. The band gap in HSE06 is 2.70 eV, and without phonons nothing is absorbed between the two.", "The transition across r²SCAN's least direct gap, at M, is forbidden or nearly so: its Kane energy 2|p|²/m is under 0.01 eV. The first transition at that point whose mean Kane energy is 1 eV or more lies 1.29 eV higher.", "Direct absorption that is under 1 per μm, but can still matter in a thick piece, begins at the least direct gap of 2.76 eV.", "Some polarisation reaches 1 per μm at 3.03 eV, and at 3.43 eV all of them do, a spread of 0.40 eV. By axis, it is first reached at 3.03 eV across c and 3.43 eV along c.", "Up to 10 eV, the mean ε₂, smoothed by 0.1 eV, has a peak of 12 at 5.9 eV.", "Sunlight (AM1.5G) offers 4.0 mA/cm² above the band gap of 2.70 eV, of which a film 500 nm thick on a mirror, with no reflection at its front, absorbs 1.9 by direct transitions. With only the radiative loss of a perfect absorber with that gap, a film's efficiency would be 4.2%."]}, "run_times": {"this_property": ["Our DFT code, HSE06 single point with band energies (23 atoms, 24 k-points, bands at 1 k-point): 4.1 min on 16 vCPUs (Intel Xeon).", "Our DFT code, r²SCAN single point with independent-particle optics (23 atoms, 36 k-points, 216 bands, k·p interpolation between the k-points): 3.1 min on 4 vCPUs (Intel Xeon).", "Our DFT code, r²SCAN single point with independent-particle optics (23 atoms, 36 k-points, 1 k-point for the optics, 69 empty bands): 42 s on 4 vCPUs (Intel Xeon).", "Together these used 81 vCPU-minutes."]}}